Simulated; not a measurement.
{"formula": "BiRuSe", "space_group": "P2_1/c", "property": "point defect", "of": {"defect": "interstitial H"}, "method": {"name": "HSE06 supercell at one k-point, with the atoms held where r²SCAN left them after a search in PBEsol, and corrected for its size", "program": "VASP 6.6.1, with our DFT code for the band gap and the permittivities, and pydefect 0.10.1 for the correction", "known_error": "Hydrogen's levels were 0.09 eV from measured ones on average in eight semiconductors."}, "notes": ["Charges from +1 to −1 were calculated, in a supercell of 48 atoms whose images lie 9.7 Å apart. There, at one mean-value k-point, away from Γ, VASP relaxed 13 defect structures with PBEsol, and then, with r²SCAN, the best at each charge that the defect held. A relaxation stops, often at its first step in the second functional, once it is predicted to gain under 4 meV more in the first or 8 meV in the second, and that gain is counted. One that runs out of steps may have up to 50 meV left. The size correction (after Kumagai and Oba) uses a static permittivity of 35 to 39 by axis.", "This method can miss carriers that trap themselves on low-spin Co in its oxides, so it may miss one on Ru here, and a shallow level may in truth be deep.", "Only its likeliest places were calculated, so a lower one may have been missed. Only the nearest neighbours are listed, so longer bonds may be left out.", "A shallow level's depth isn't the hybrid's own, since the model takes its mass and permittivity from the study in r²SCAN.", "The remaining notes are on the crystal's structure and ground state.", "Without spin–orbit coupling, the gap in r²SCAN of a compound of Pb, Bi or Po can be far wider than the real one, as it is in PbTe and Bi₂Te₃."], "caution": "Some of these results are doubtful; see the notes after them.", "structure": {"cell": {"a": 6.55, "b": 6.444, "c": 6.568, "beta": 113.34}, "sites": [["Bi", "4e", 0.145, 0.1375, 0.3749], ["Ru", "4e", 0.2966, 0.5123, 0.3024], ["Se", "4e", 0.3524, 0.6356, 0.6761]], "relaxed_in": "r²SCAN", "starting_structure": "a calculated one, made by putting other elements into a structure from the Materials Project or the Crystallography Open Database and relaxing it with the learned potential PET-OMat"}, "values": {"host_band_gap_eV": 0.94, "stable_charges": [1, 0], "transition_levels": [{"charges": "+1/0", "above_valence_band_eV": 0.94, "below_conduction_band_eV": 0.0, "kind": "shallow donor"}]}, "ground_state": {"method": "r²SCAN", "program": "our DFT code", "energy_above_hull_meV_per_atom": 0, "magnetic_order": "none"}, "notes_on_the_results": {"notes": ["VASP then ran HSE06 on two of the defect's structures and on the perfect cell, with the atoms held. Those are the states that were stable in r²SCAN or might become so, and the hybrid hasn't tested any other charge. The valence-band top is the perfect cell's highest level, moved by r²SCAN's step from its k-point to the true top, and the gap of 0.9 eV is HSE06's by our DFT code. These values leave out spin–orbit coupling, which narrows the ground state's gap by 0.05 eV.", "As the Fermi level rises through the gap, the defect's charge goes from +1 to 0. (+1/0) is shallow: no deeper state of its electron was found, and a hydrogen-like model with a calculated band mass of 0.59 free-electron masses binds it by under 0.01 eV. No negative state was found to be stable in the gap.", "Counting from the valence-band top, the study from r²SCAN's energies, in the same gap, has (+1/0) shallow, under 0.01 eV from the conduction-band bottom by a hydrogen-like model.", "At a charge of +1, it has 1 Ru at 1.61 Å.", "In HSE06 some of the charge is in a band at a charge of 0, so that state is left out.", "These further numbers aren't settled. A state at a charge of 0 isn't counted, since some of the charge is in a band. If it is counted, then by HSE06's own states, at +1 and 0, (+1/0) lies 0.11 eV below the conduction-band bottom. The energy of so spread an electron depends on the cell. At its one k-point, the perfect crystal's lowest empty level lies 0.16 eV above the conduction-band bottom, and the electron gains up to 0.13 eV by exchange with itself."]}, "run_times": {"this_property": ["Our DFT code, r²SCAN single point (12 atoms, 40 k-points): 11 s on 4 vCPUs (AMD EPYC).", "Our DFT code, HSE06 single point with band energies (12 atoms, 64 k-points, bands at 6 k-points): 3.3 min on 16 vCPUs (AMD EPYC).", "Our DFT code, HSE06 single point (12 atoms, 64 k-points): 2.4 min on 16 vCPUs (AMD EPYC).", "Our DFT code, r²SCAN single point with band energies (12 atoms, 80 k-points, bands at 4 k-points): 16 s on 4 vCPUs (AMD EPYC).", "Our DFT code, r²SCAN DFPT Γ-point phonons, permittivity and Born charges with their ground state (12 atoms, 150 k-points, further k-points of its own for the field's response): 4.4 min on 16 vCPUs (AMD EPYC).", "pydefect, finite-size charge corrections, 14 runs: 2 to 3 s each on 4 vCPUs (AMD EPYC), summing to 29 s.", "Its runs, timed or not, include those on the perfect crystal, and the semilocal search for the defect's structures."]}}